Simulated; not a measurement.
{"formula": "Ca4BiNSe", "space_group": "Cmcm", "property": "spin–orbit splittings at the band edges", "method": {"name": "r²SCAN with spin–orbit coupling", "program": "dft", "known_error": "In our tests on 11 semiconductors with no atom heavier than tellurium, r²SCAN's split-off energies were typically 5% under the measured ones (in Carrier and Wei, arXiv:cond-mat/0403409), while its gaps are usually too narrow, and its spin splittings have had only one test against measurement (Sakano et al., arXiv:1205.3005)."}, "notes": ["The bands, and so the gap, were made self-consistent with spin–orbit coupling, with no atom moved.", "The crystal has an inversion, which with time reversal keeps every level twofold, so no band's spins are split.", "Coordinates of k are in the reciprocal axes of the conventional cell.", "The remaining notes are on the crystal's structure and ground state.", "Without spin–orbit coupling, the gap in r²SCAN+rVV10 of a compound of Pb, Bi or Po can be far wider than the real one, as it is in PbTe and Bi₂Te₃.", "With spin–orbit coupling a gap in r²SCAN+rVV10 is usually too narrow, so it needn't be nearer the real one than the gap without."], "values": {"r²SCAN_gap_without_the_coupling_eV": 1.12, "r²SCAN_gap_with_the_coupling_eV": 0.78, "valence_top_at": "Γ", "conduction_bottom_at": "zone-boundary point k = (0, 1, 0)", "valence_spin_splitting_meV": 0, "valence_spin_splitting_coefficient_α_eV_Å": 0, "conduction_spin_splitting_meV": 0, "conduction_spin_splitting_coefficient_α_eV_Å": 0}, "structure": {"cell": {"a": 6.67, "b": 15.609, "c": 6.694}, "sites": [["Ca", "4c", 0, 0.0895, 0.25], ["Ca", "4c", 0, 0.4051, 0.25], ["Ca", "8d", 0.25, 0.25, 0], ["Bi", "4c", 0, 0.6046, 0.25], ["N", "4c", 0, 0.247, 0.25], ["Se", "4c", 0, 0.8877, 0.25]], "relaxed_in": "r²SCAN+rVV10", "starting_structure": "a calculated one from the Alexandria database"}, "ground_state": {"method": "r²SCAN+rVV10", "program": "dft", "energy_above_hull_meV_per_atom": 92, "magnetic_order": "none"}, "notes_on_the_results": {"notes": ["Without the coupling, the valence edge at Γ has three levels within 134 meV. With it, the second pair of levels there lies 190 meV lower than the first, and the third 862 meV lower. The closest fit to one threefold level has a split-off energy of 761 meV. That doesn't count as a value, since without the coupling another level lies 940 meV lower, and the coupling here may be strong enough to mingle the two.", "Without the coupling, the conduction edge isn't a threefold level that lies clear of the other bands, so it gets no split-off energy."]}, "run_times": {"this_property": ["r²SCAN single point, 2 runs (14 atoms): 9 s (36 k-points) and 19 s (120 k-points) on 4 vCPUs (AMD EPYC).", "r²SCAN single point with band energies (14 atoms, 36 k-points, bands at 51 k-points): 8 s on 16 vCPUs (AMD EPYC).", "r²SCAN single point with band energies (14 atoms, 36 k-points, bands at 8 k-points): 12 s on 4 vCPUs (AMD EPYC).", "r²SCAN+SOC single point with band energies (14 atoms, 36 k-points, with a search for the band edges over many further k-points): 20 s on 16 vCPUs (AMD EPYC).", "Together these used 10 vCPU-minutes."]}}